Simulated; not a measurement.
{"formula": "NiPt3", "space_group": "Pm-3m", "property": "surface energy and work function", "of": {"face": "(1 0 0)", "terminations": ["2 Pt, with NiPt at 1.92 Å beneath it as cut", "NiPt, with 2 Pt at 1.92 Å beneath it as cut"]}, "method": {"name": "r²SCAN on a slab", "program": "dft", "known_error": "In our r²SCAN tests on four faces of Fe and Ni, work functions were 0.25 to 1.0 eV too low, and Fe's mean surface energy matched measurement; other magnets' are untested."}, "notes": ["The slab was started in the crystal's magnetic order, and no other was tried at the face.", "The surface stress is rough: in our test on one face of a metal, it went from 0.8 to 1.9 N/m with the mesh and the thickness.", "The moments are sizes, for each element's outermost atoms, however deep those lie. Each is within a sphere whose radius is about 0.4 of its atom's shortest bond, so a change in that bond at the face changes the value by that alone.", "The cut breaks 27.0 Ni–Pt (2.72 Å) and 27.0 Pt–Pt (2.72 Å) bonds per nm², for the two new faces together.", "The slab's two sides differ, so its energy and stress are their means, and any pair of numbers is in the order of the terminations.", "The slab is bare and stoichiometric. A learned potential (PET-OMat) chose its cut and starting positions, from which r²SCAN relaxed it, with its middle held. A reconstruction may have been missed, and no other thickness was tried.", "The values leave out spin–orbit coupling.", "The remaining notes are on the crystal's structure and ground state.", "r²SCAN can give a metal moments that are too large, or that the real one lacks, and can choose the wrong order."], "caution": "Some of these results are doubtful; see the notes after them.", "values": {"mean_surface_energy_J_per_m2": 2.24, "work_function_eV": [5.61, 5.3], "mean_tensile_surface_stress_averaged_over_directions_N_per_m": 3.1, "outer_atoms_move_out_from_slab_middle_A": [{"Pt": -0.06}, {"Ni": -0.15, "Pt": -0.02}], "moment_within_spheres_of_topmost_atoms_μB": [{"Ni": 1.13}, {"Ni": 1.04}], "their_moment_within_spheres_in_the_crystal_μB": [{"Ni": 1.08}, {"Ni": 1.08}]}, "structure": {"cell": {"a": 3.851}, "sites": [["Ni", "1a", 0, 0, 0], ["Pt", "3c", 0, 0.5, 0.5]], "relaxed_in": "r²SCAN", "starting_structure": "a calculated one from the Materials Project", "slab": {"atoms": 24, "thickness_A": 11.6, "surface_cell": {"a": 5.45, "b": 5.45, "gamma": 90.0}}}, "ground_state": {"method": "r²SCAN", "program": "dft", "energy_above_hull_meV_per_atom": 13, "magnetic_order": "antiferromagnetic"}, "notes_on_the_results": {"notes": ["The crystal itself has a stress across the face that comes to 0.5 N/m, so the surface stress may be off by about as much.", "The remaining notes are on the crystal's structure and ground state.", "Another structure of this formula, one built by analogy with a form of CoPt₃, in space group R-3m, lies 10 meV per atom below the crystal."]}, "run_times": {"this_property": ["The learned potential PET-OMat, first guess at the structure, which DFT may not use (8 atoms): 14 s on 4 vCPUs (AMD EPYC).", "The learned potential PET-OMat, screening and relaxations of candidate slabs, 3 runs (at most 96 atoms): from 24 s (1 face) to 92 s (8 faces) on 16 vCPUs (AMD EPYC), summing to 2.7 min.", "r²SCAN relaxation in a fixed cell, 4 runs (spin-polarised, cell with vacuum): from 39 s (24 atoms, 49 k-points, 4 steps) to 1.8 min (32 atoms, 35 k-points, 6 steps) on 16 vCPUs (AMD EPYC), summing to 5.0 min.", "r²SCAN single point, 4 runs (spin-polarised, cell with vacuum): from 77 s (24 atoms, 100 k-points) to 2.5 min (32 atoms, 80 k-points) on 16 vCPUs (AMD EPYC), summing to 7.5 min.", "r²SCAN single point, 3 runs (8 atoms, spin-polarised): from 4.2 min (1,700 k-points) to 6.4 min (1,500 k-points) on 4 vCPUs, summing to 15 min.", "Together these used 5.1 vCPU-hours.", "These runs were for 4 cuts of its faces together."]}}